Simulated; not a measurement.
{"formula": "Cs3SbBr7", "space_group": "P4/mbm", "property": "orbital make-up of the electronic states", "method": {"name": "r²SCAN+rVV10, with Löwdin's projections of the states", "program": "our DFT code", "known_error": "In our tests on 61 crystals, our DFT code and VASP agreed within 0.05 eV on a centre and 1 point on a share nine times in ten, but another choice of orbitals often changes a share by 10 to 60% of itself, and typically moves a centre by 0.1 eV, or by 0.3 for an early metal's d and 0.7 for a metal's p."}, "notes": ["Our DFT code projects the states on free atoms' orbitals, made orthogonal by Löwdin's method, and our own script averages over energy, so counts and shares are approximate.", "A shell's centre is the mean energy of the middle 80% of its filled states, over all its element's atoms, and its marks are the means around their 10% and 90% points. Its count includes its share of the bonds, so a formally empty shell has one too.", "Energies are from the valence-band top, and states are counted down to −17 eV. A shell may have gaps between its marks, so its centre is a mean and needn't be a level. Weight in a distant band can pull a mark far out, and the centre too.", "The shares of the highest filled and the lowest empty state are means over any states that are degenerate with them. Those within 0.3 eV can differ, since a flatter band nearby can outweigh that state.", "The rest of the states lies in shells that aren't named, such as most elements' outer s, or in no orbital, as between the atoms. Most metals' empty p shells aren't projected on, so their neighbours' counts and shares take in part of that weight.", "The empty d shell of Cs isn't projected on, so the other atoms' shares take in part of that weight.", "These states are calculated without spin–orbit coupling, which would split Br 4p, Cs 5p and Sb 5p.", "The remaining notes are on the crystal's structure and ground state.", "r²SCAN+rVV10 can choose the wrong magnetic order, or give one to a crystal that really has none."], "caution": "The crystal's structure or ground state is in some doubt; see the notes after the results.", "values": {"filled_shells": {"Cs 5p": {"electrons_per_atom": 6.0, "centre_eV": -7.4, "lower_mark_eV": -7.6, "upper_mark_eV": -7.2}, "Sb 5s": {"electrons_per_atom": 1.7, "centre_eV": -8.95, "lower_mark_eV": -14.5, "upper_mark_eV": -1.3}, "Sb 5p": {"electrons_per_atom": 2.2, "centre_eV": null, "lower_mark_eV": null, "upper_mark_eV": -4.1}, "Br 4p": {"electrons_per_atom": 5.5, "centre_eV": -1.99, "lower_mark_eV": -4.0, "upper_mark_eV": -0.6}}, "shares_within_0.3_eV_of_the_valence_band_top_percent": {"Br 4p": 74, "Sb 5s": 23, "the rest": 3}, "shares_within_0.3_eV_of_the_conduction_band_bottom_percent": {"Br 4p": 73, "Sb 5s": 24, "the rest": 2}, "shares_of_the_highest_filled_state_percent": {"Br 4p": 75, "Sb 5s": 23, "the rest": 2}, "shares_of_the_lowest_empty_state_percent": {"Br 4p": 72, "Sb 5s": 24, "the rest": 3}}, "structure": {"cell": {"a": 10.641, "c": 7.573}, "sites": [["Cs", "2a", 0, 0, 0], ["Cs", "4h", 0.1738, 0.6738, 0.5], ["Sb", "2d", 0, 0.5, 0], ["Br", "2b", 0, 0, 0.5], ["Br", "4g", 0.1776, 0.6776, 0], ["Br", "8k", 0.3774, 0.8774, 0.2575]], "relaxed_in": "r²SCAN+rVV10", "starting_structure": "a calculated one from the Alexandria database"}, "ground_state": {"method": "r²SCAN+rVV10", "program": "our DFT code", "energy_above_hull_meV_per_atom": 60, "magnetic_order": "antiferromagnetic"}, "notes_on_the_results": {"notes": ["Part of Sb 5p lies far down, among the s bands, which pull its lower mark down to −14.7 eV, and can pull its centre too, which comes out at −5.78 eV, so neither is given as a value.", "The highest energy at which Cs 5p holds most of the states is −7.16 eV, and the next band begins 2.45 eV above that.", "The remaining notes are on the crystal's structure and ground state.", "The ground state's band edges weren't searched for again with spin–orbit coupling, so its gap with that may be too wide.", "In r²SCAN+rVV10, a gap as narrow as this crystal's is often half the real one, or less.", "By the formula's charges, its Sb has a partly filled s shell, so in the real crystal those ions may split into two valences, and have no moments. In our tests the lowest forms of BaBiO₃, SrBiO₃ and BiO₂ had two Bi sites and no moments."]}, "run_times": {"this_property": ["Our DFT code, r²SCAN+rVV10 single point with density of states (44 atoms, 3×3×3 k-mesh, 144-point k-mesh for the density of states, spin-polarised): 27 min on 16 vCPUs (Intel Xeon)."]}}